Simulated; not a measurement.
{"material": "amorphous Sc₂Si₂O₇ on Ge", "family": "amorphous insulators on silicon, germanium and other cubic channels", "design": {"channel": "Ge", "host": "Sc", "guest": "Si", "share": 0.5, "nitrogen": 0}, "what": "one periodic stack of amorphous Sc₂Si₂O₇ and Ge(001), with two interfaces", "formula": "Sc24Ge88O100Si24", "method": "A stack is periodic, with two abrupt interfaces on Ge(001), and has no native oxide, interlayer, hydrogen or fixed charge. The insulator has just enough extra anions to take the electrons of the faces' cut bonds. The insulator was melted and quenched between the faces by the learned potential PET-MAD, with every mass set to 25 u, under restraints that keep the channel whole, its back bonds free of anions, the anions apart and the film unpolarised. Then r²SCAN relaxed it for up to about eight steps at one k-point, with the channel's inner planes held, and lined up the two sides by the potentials at their atoms. The insulator's edges are medians over 6 cells of the glass alone, which PET-MAD quenched and r²SCAN relaxed. They are from PBE0 with 1/ε∞ of exact exchange, in one snapshot of PET-MAD's zero-point and 300 K vibrations. The channel's edges are HSE06's at r²SCAN's lattice, with the valence edge raised as spin–orbit coupling raises r²SCAN's. The code is our DFT code, but for the channel's lattice and spin–orbit shift and the glass's ε∞, which are VASP's.", "check_against_measurements": {"summary": "This method failed its check, against internal photoemission from one group on 12 channels and photoemission from seven groups on silicon. Between channels, a change in the insulator's conduction edge over the channel's valence edge was 0.68 eV off (root mean square), where 0.5 was allowed and predicting no change gives 0.70. A change of insulator was 0.69 eV off for electrons, against 0.64, and 0.87 for holes, against 0.92. Without silica, both were about twice as far off as predicting no change. Against internal photoemission, the conduction edges of insulators other than silica lay 0.5 eV too low on silicon, on average, and 0.5 eV too high on germanium. Barriers for holes were 0.7 eV too high on average, and Al₂O₃'s and HfO₂'s on silicon 0.9 to 2.3 eV too high. Nine of the alloy channels weren't compared, SiGe among them. The channel's gap, which the barrier for electrons subtracts, is unchecked, as are the density, the permittivity and the bonds.", "properties": {}}, "caveats": ["The potential feels no long-range field, and it sets where the ions near the interface end up, and so the interface's dipole. Melting eight pairs again in r²SCAN moved their mean barriers by up to 0.7 eV, and the standard errors leave that out.", "A stack has a gap if r²SCAN gives it over 0.3 eV at its one k-point. The others are averaged in, and the mean is unsound if they are the majority.", "By our own rule, a cell is partly crystallised if its cations' strongest Bragg peak is over half a perfect crystal's. Glassy ones have 0.15 to 0.4 of it, and some lie between.", "The hybrid's gaps of these glasses can miss those of real films by about 2 eV either way. Silica's is 9.9 eV against a measured 8.9 (Afanas'ev and Stesmans, 2000)."], "this_stack": {"electron_barrier_ev": 2.968, "hole_barrier_ev": 3.877, "r2scan_gap_at_one_k_point_ev": 0.822}, "mean_of_all_stacks": {"electron_barrier_ev": 3.329, "hole_barrier_ev": 3.513, "percent_with_a_gap": 80.0}, "partly_crystallised": false, "strongest_bragg_peak_of_the_cations": 0.154, "mean_atom_of_the_channel_faces": {"bonds_to_insulator_anions": 2.125, "bonds_to_insulator_cations": 0.0, "bonds_along_the_face": 0.0, "share_with_under_four_bonds": 0.0}, "largest_force_left_ev_angstrom": 0.269, "quench_ps": 14.1, "structure_from_learned_potential": {"lattice_angstrom": [[11.361, 0.0, 0.0], [0.0, 11.361, 0.0], [0.0, 0.0, 31.414]], "sites_fractional": [["Ge", 0.0484, 0.0329, 0.4541], ["Ge", 0.2679, 0.2338, 0.4536], ["Ge", 0.0174, 0.5157, 0.4594], ["Ge", 0.2222, 0.7331, 0.4559], ["Ge", 0.5109, 0.0181, 0.4365], ["Ge", 0.7343, 0.2181, 0.4531], ["Ge", 0.51, 0.5282, 0.4518], ["Ge", 0.7341, 0.7165, 0.454], ["Ge", 0.1399, 0.3799, 0.414], ["Ge", 0.3775, 0.1372, 0.397], ["Ge", 0.1311, 0.8797, 0.4074], ["Ge", 0.3693, 0.6314, 0.4075], ["Ge", 0.6234, 0.3742, 0.4117], ["Ge", 0.8867, 0.1221, 0.4096], ["Ge", 0.6337, 0.8643, 0.4066], ["Ge", 0.8768, 0.6149, 0.4087], ["Ge", 0.0056, 0.2574, 0.3655], ["Ge", 0.2518, 0.9989, 0.3599], ["Ge", 0.9992, 0.7513, 0.3641], ["Ge", 0.2512, 0.5005, 0.363], ["Ge", 0.508, 0.2621, 0.3595], ["Ge", 0.7567, 0.9987, 0.3633], ["Ge", 0.4983, 0.7518, 0.3619], ["Ge", 0.7501, 0.4946, 0.3635], ["Ge", 0.125, 0.125, 0.3164], ["Ge", 0.375, 0.375, 0.3164], ["Ge", 0.125, 0.625, 0.3164], ["Ge", 0.375, 0.875, 0.3164], ["Ge", 0.625, 0.125, 0.3164], ["Ge", 0.875, 0.375, 0.3164], ["Ge", 0.625, 0.625, 0.3164], ["Ge", 0.875, 0.875, 0.3164], ["Ge", 0.0, 0.0, 0.2712], ["Ge", 0.25, 0.25, 0.2712], ["Ge", 0.0, 0.5, 0.2712], ["Ge", 0.25, 0.75, 0.2712], ["Ge", 0.5, 0.0, 0.2712], ["Ge", 0.75, 0.25, 0.2712], ["Ge", 0.5, 0.5, 0.2712], ["Ge", 0.75, 0.75, 0.2712], ["Ge", 0.125, 0.375, 0.226], ["Ge", 0.375, 0.125, 0.226], ["Ge", 0.125, 0.875, 0.226], ["Ge", 0.375, 0.625, 0.226], ["Ge", 0.625, 0.375, 0.226], ["Ge", 0.875, 0.125, 0.226], ["Ge", 0.625, 0.875, 0.226], ["Ge", 0.875, 0.625, 0.226], ["Ge", 0.0, 0.25, 0.1808], ["Ge", 0.25, 0.0, 0.1808], ["Ge", 0.0, 0.75, 0.1808], ["Ge", 0.25, 0.5, 0.1808], ["Ge", 0.5, 0.25, 0.1808], ["Ge", 0.75, 0.0, 0.1808], ["Ge", 0.5, 0.75, 0.1808], ["Ge", 0.75, 0.5, 0.1808], ["Ge", 0.125, 0.125, 0.1356], ["Ge", 0.375, 0.375, 0.1356], ["Ge", 0.125, 0.625, 0.1356], ["Ge", 0.375, 0.875, 0.1356], ["Ge", 0.625, 0.125, 0.1356], ["Ge", 0.875, 0.375, 0.1356], ["Ge", 0.625, 0.625, 0.1356], ["Ge", 0.875, 0.875, 0.1356], ["Ge", 0.9991, 0.0024, 0.0931], ["Ge", 0.2498, 0.252, 0.0871], ["Ge", 0.0041, 0.4938, 0.0922], ["Ge", 0.2552, 0.7498, 0.0896], ["Ge", 0.4944, 0.005, 0.086], ["Ge", 0.7488, 0.2447, 0.0878], ["Ge", 0.4885, 0.4993, 0.0882], ["Ge", 0.7388, 0.7611, 0.092], ["Ge", 0.1192, 0.3817, 0.0399], ["Ge", 0.3877, 0.1494, 0.0377], ["Ge", 0.1301, 0.8861, 0.05], ["Ge", 0.3611, 0.6187, 0.0392], ["Ge", 0.6126, 0.3674, 0.0445], ["Ge", 0.8747, 0.111, 0.0443], ["Ge", 0.6137, 0.8665, 0.0388], ["Ge", 0.8718, 0.627, 0.0586], ["Ge", 0.0069, 0.2303, 0.9996], ["Ge", 0.2224, 0.0316, 0.0021], ["Ge", 0.9922, 0.7551, 0.0172], ["Ge", 0.183, 0.5516, 0.9914], ["Ge", 0.553, 0.3056, 0.9708], ["Ge", 0.7863, 0.9554, 0.9974], ["Ge", 0.5076, 0.7136, 0.9922], ["Ge", 0.7357, 0.5242, 0.0145], ["O", 0.822, 0.3847, 0.8908], ["O", 0.3366, 0.6487, 0.7677], ["Sc", 0.1446, 0.5869, 0.7713], ["O", 0.8979, 0.8397, 0.9811], ["Sc", 0.2299, 0.5976, 0.6649], ["O", 0.5197, 0.7209, 0.8114], ["O", 0.6498, 0.0121, 0.6346], ["O", 0.3247, 0.7913, 0.8954], ["O", 0.8298, 0.1601, 0.709], ["O", 0.0235, 0.2239, 0.6511], ["O", 0.6324, 0.5207, 0.8889], ["O", 0.8042, 0.2602, 0.5002], ["Sc", 0.287, 0.8281, 0.7571], ["O", 0.8581, 0.396, 0.6786], ["O", 0.5519, 0.6605, 0.7351], ["O", 0.3627, 0.9322, 0.8061], ["O", 0.2031, 0.4048, 0.7825], ["O", 0.7611, 0.9654, 0.5594], ["Si", 0.4831, 0.6989, 0.6905], ["O", 0.82, 0.2645, 0.8009], ["Si", 0.9189, 0.9298, 0.7785], ["O", 0.0324, 0.2883, 0.7457], ["O", 0.2004, 0.7304, 0.6248], ["O", 0.2404, 0.1945, 0.6993], ["O", 0.4438, 0.9686, 0.9147], ["O", 0.8006, 0.641, 0.6717], ["Sc", 0.3264, 0.116, 0.8159], ["Sc", 0.8948, 0.2391, 0.8524], ["O", 0.0334, 0.8538, 0.6609], ["O", 0.532, 0.1304, 0.8714], ["Si", 0.1146, 0.297, 0.79], ["Si", 0.1061, 0.8321, 0.6166], ["O", 0.4209, 0.3296, 0.7221], ["O", 0.3037, 0.1361, 0.8881], ["Si", 0.2874, 0.0337, 0.5943], ["O", 0.0509, 0.2933, 0.8357], ["O", 0.1406, 0.5025, 0.7071], ["Sc", 0.0949, 0.1065, 0.7331], ["O", 0.1833, 0.1691, 0.7861], ["Sc", 0.6633, 0.4409, 0.5902], ["O", 0.4871, 0.4844, 0.7914], ["O", 0.815, 0.7626, 0.4974], ["O", 0.0103, 0.9528, 0.4989], ["Sc", 0.2308, 0.6311, 0.8901], ["Si", 0.8394, 0.0163, 0.9029], ["O", 0.1496, 0.9647, 0.8569], ["O", 0.933, 0.2774, 0.9522], ["Sc", 0.9726, 0.7973, 0.5191], ["O", 0.5465, 0.3813, 0.5472], ["O", 0.6429, 0.482, 0.6701], ["Sc", 0.0381, 0.1319, 0.5988], ["Sc", 0.5377, 0.1513, 0.6132], ["O", 0.7736, 0.7146, 0.7788], ["Si", 0.8342, 0.5887, 0.7821], ["O", 0.7835, 0.8284, 0.6258], ["O", 0.4072, 0.1358, 0.76], ["Sc", 0.4483, 0.8461, 0.8488], ["Si", 0.0921, 0.841, 0.84], ["O", 0.8185, 0.4712, 0.97], ["O", 0.5365, 0.122, 0.555], ["O", 0.1548, 0.1376, 0.4731], ["Si", 0.4347, 0.1138, 0.9077], ["O", 0.6038, 0.9286, 0.8364], ["O", 0.6535, 0.6402, 0.9937], ["O", 0.9833, 0.0545, 0.7745], ["O", 0.6226, 0.6194, 0.4732], ["O", 0.668, 0.2717, 0.6308], ["O", 0.9592, 0.0946, 0.8955], ["Sc", 0.5574, 0.3352, 0.6798], ["O", 0.7847, 0.504, 0.7418], ["O", 0.4121, 0.4928, 0.4935], ["Si", 0.715, 0.7064, 0.6358], ["O", 0.9743, 0.5808, 0.781], ["Si", 0.0738, 0.8374, 0.7095], ["Si", 0.5076, 0.54, 0.9135], ["Sc", 0.1266, 0.343, 0.6854], ["Sc", 0.6519, 0.8306, 0.7769], ["Sc", 0.5167, 0.295, 0.7786], ["O", 0.1671, 0.7802, 0.8022], ["O", 0.3144, 0.3775, 0.5595], ["O", 0.6944, 0.2781, 0.9483], ["Sc", 0.138, 0.0725, 0.9035], ["O", 0.7798, 0.518, 0.8234], ["O", 0.8771, 0.0604, 0.6211], ["O", 0.5047, 0.8708, 0.5279], ["O", 0.8463, 0.6166, 0.8967], ["O", 0.2841, 0.7913, 0.5031], ["O", 0.3994, 0.0098, 0.6236], ["O", 0.6299, 0.0968, 0.4677], ["Sc", 0.8403, 0.3149, 0.7436], ["O", 0.2001, 0.5608, 0.837], ["O", 0.5874, 0.7543, 0.6595], ["O", 0.493, 0.4331, 0.9481], ["O", 0.6851, 0.6156, 0.5986], ["O", 0.3865, 0.8277, 0.9804], ["O", 0.229, 0.9603, 0.9475], ["O", 0.4844, 0.134, 0.6849], ["Sc", 0.6922, 0.0918, 0.7421], ["Sc", 0.8371, 0.2252, 0.6515], ["O", 0.3921, 0.2822, 0.8248], ["Sc", 0.9354, 0.744, 0.9188], ["O", 0.0895, 0.6565, 0.4796], ["O", 0.7591, 0.0876, 0.8664], ["O", 0.7796, 0.9601, 0.7785], ["Si", 0.6322, 0.0678, 0.842], ["O", 0.3881, 0.9747, 0.4684], ["O", 0.7745, 0.0356, 0.9489], ["Si", 0.3776, 0.193, 0.714], ["O", 0.16, 0.9734, 0.6093], ["O", 0.303, 0.9877, 0.5462], ["O", 0.9607, 0.8644, 0.8215], ["O", 0.6505, 0.2835, 0.733], ["O", 0.0661, 0.6669, 0.9774], ["Si", 0.3455, 0.8778, 0.9356], ["O", 0.982, 0.2401, 0.5553], ["O", 0.6057, 0.943, 0.7279], ["O", 0.6178, 0.1414, 0.7989], ["O", 0.2123, 0.5217, 0.939], ["O", 0.3803, 0.2668, 0.4915], ["O", 0.8539, 0.8791, 0.8964], ["O", 0.113, 0.1296, 0.9747], ["O", 0.4019, 0.5974, 0.672], ["O", 0.2427, 0.1767, 0.5967], ["O", 0.1661, 0.9437, 0.7245], ["O", 0.4289, 0.2972, 0.6278], ["Si", 0.7711, 0.9647, 0.6102], ["O", 0.0816, 0.7534, 0.8822], ["Si", 0.42, 0.3758, 0.5243], ["Si", 0.4741, 0.6208, 0.7771], ["O", 0.4988, 0.6678, 0.9369], ["O", 0.4654, 0.1898, 0.9493], ["O", 0.158, 0.7239, 0.718], ["Sc", 0.335, 0.4469, 0.8272], ["Sc", 0.6208, 0.0025, 0.5279], ["Si", 0.7685, 0.5189, 0.8742], ["Si", 0.3739, 0.9018, 0.5135], ["Si", 0.7732, 0.5095, 0.6888], ["Sc", 0.5146, 0.9475, 0.6737], ["O", 0.2201, 0.401, 0.6347], ["O", 0.955, 0.8486, 0.7373], ["O", 0.3996, 0.5379, 0.8797], ["O", 0.0197, 0.8074, 0.5776], ["Si", 0.3017, 0.3156, 0.6056], ["O", 0.8157, 0.3971, 0.5682], ["O", 0.4075, 0.8189, 0.7026], ["Si", 0.894, 0.3334, 0.5325], ["Si", 0.8148, 0.3524, 0.9427], ["O", 0.9638, 0.4358, 0.5037]]}, "structure_after_r2scan": {"lattice_angstrom": [[11.361, 0.0, 0.0], [0.0, 11.361, 0.0], [0.0, 0.0, 31.414]], "sites_fractional": [["Ge", 0.0446, 0.0371, 0.4542], ["Ge", 0.2672, 0.2338, 0.4522], ["Ge", 0.0246, 0.5129, 0.4562], ["Ge", 0.2285, 0.7295, 0.4549], ["Ge", 0.5134, 0.0206, 0.4356], ["Ge", 0.7348, 0.2186, 0.4521], ["Ge", 0.5146, 0.5308, 0.4503], ["Ge", 0.7264, 0.7303, 0.4504], ["Ge", 0.1408, 0.3774, 0.412], ["Ge", 0.378, 0.137, 0.3968], ["Ge", 0.1302, 0.8789, 0.4101], ["Ge", 0.3721, 0.6308, 0.4064], ["Ge", 0.6237, 0.3739, 0.4118], ["Ge", 0.8864, 0.1257, 0.4083], ["Ge", 0.6274, 0.8672, 0.4026], ["Ge", 0.8787, 0.6205, 0.4107], ["Ge", 0.0064, 0.2571, 0.3636], ["Ge", 0.2503, 0.9968, 0.3604], ["Ge", 0.0002, 0.7526, 0.3642], ["Ge", 0.2524, 0.5002, 0.3618], ["Ge", 0.5084, 0.2622, 0.3589], ["Ge", 0.7571, 0.0005, 0.362], ["Ge", 0.4963, 0.7502, 0.3596], ["Ge", 0.7522, 0.4975, 0.3641], ["Ge", 0.125, 0.125, 0.3164], ["Ge", 0.375, 0.375, 0.3164], ["Ge", 0.125, 0.625, 0.3164], ["Ge", 0.375, 0.875, 0.3164], ["Ge", 0.625, 0.125, 0.3164], ["Ge", 0.875, 0.375, 0.3164], ["Ge", 0.625, 0.625, 0.3164], ["Ge", 0.875, 0.875, 0.3164], ["Ge", 0.0, 0.0, 0.2712], ["Ge", 0.25, 0.25, 0.2712], ["Ge", 0.0, 0.5, 0.2712], ["Ge", 0.25, 0.75, 0.2712], ["Ge", 0.5, 0.0, 0.2712], ["Ge", 0.75, 0.25, 0.2712], ["Ge", 0.5, 0.5, 0.2712], ["Ge", 0.75, 0.75, 0.2712], ["Ge", 0.125, 0.375, 0.226], ["Ge", 0.375, 0.125, 0.226], ["Ge", 0.125, 0.875, 0.226], ["Ge", 0.375, 0.625, 0.226], ["Ge", 0.625, 0.375, 0.226], ["Ge", 0.875, 0.125, 0.226], ["Ge", 0.625, 0.875, 0.226], ["Ge", 0.875, 0.625, 0.226], ["Ge", 0.0, 0.25, 0.1808], ["Ge", 0.25, 0.0, 0.1808], ["Ge", 0.0, 0.75, 0.1808], ["Ge", 0.25, 0.5, 0.1808], ["Ge", 0.5, 0.25, 0.1808], ["Ge", 0.75, 0.0, 0.1808], ["Ge", 0.5, 0.75, 0.1808], ["Ge", 0.75, 0.5, 0.1808], ["Ge", 0.125, 0.125, 0.1356], ["Ge", 0.375, 0.375, 0.1356], ["Ge", 0.125, 0.625, 0.1356], ["Ge", 0.375, 0.875, 0.1356], ["Ge", 0.625, 0.125, 0.1356], ["Ge", 0.875, 0.375, 0.1356], ["Ge", 0.625, 0.625, 0.1356], ["Ge", 0.875, 0.875, 0.1356], ["Ge", 0.0004, 0.0013, 0.0935], ["Ge", 0.2512, 0.2511, 0.0868], ["Ge", 0.004, 0.4937, 0.093], ["Ge", 0.2564, 0.7496, 0.0899], ["Ge", 0.4949, 0.0055, 0.0856], ["Ge", 0.7495, 0.2444, 0.0886], ["Ge", 0.4891, 0.4984, 0.0884], ["Ge", 0.7394, 0.76, 0.0921], ["Ge", 0.1182, 0.3815, 0.0404], ["Ge", 0.3896, 0.1504, 0.0362], ["Ge", 0.1309, 0.885, 0.0497], ["Ge", 0.3635, 0.6204, 0.0395], ["Ge", 0.6183, 0.3713, 0.0448], ["Ge", 0.8751, 0.1103, 0.0449], ["Ge", 0.6155, 0.8669, 0.0385], ["Ge", 0.8737, 0.6267, 0.0583], ["Ge", 0.0053, 0.2298, 0.0008], ["Ge", 0.2209, 0.0331, 0.0031], ["Ge", 0.9943, 0.7539, 0.0174], ["Ge", 0.1869, 0.5495, 0.9929], ["Ge", 0.5539, 0.3076, 0.9728], ["Ge", 0.7895, 0.9542, 0.9981], ["Ge", 0.5096, 0.7146, 0.993], ["Ge", 0.7389, 0.5271, 0.0135], ["O", 0.8209, 0.3806, 0.8905], ["O", 0.3409, 0.6497, 0.7667], ["Sc", 0.1489, 0.5894, 0.7711], ["O", 0.8987, 0.8374, 0.9809], ["Sc", 0.2303, 0.604, 0.6644], ["O", 0.5204, 0.7271, 0.8098], ["O", 0.6602, 0.0188, 0.6339], ["O", 0.3259, 0.7922, 0.896], ["O", 0.8447, 0.1666, 0.7078], ["O", 0.0274, 0.2401, 0.6461], ["O", 0.6351, 0.5212, 0.888], ["O", 0.8051, 0.2612, 0.4991], ["Sc", 0.2929, 0.8324, 0.759], ["O", 0.8594, 0.4008, 0.6782], ["O", 0.5564, 0.6671, 0.7336], ["O", 0.3644, 0.9376, 0.808], ["O", 0.2102, 0.4101, 0.782], ["O", 0.7814, 0.9523, 0.5614], ["Si", 0.4859, 0.7111, 0.6901], ["O", 0.8242, 0.2351, 0.7945], ["Si", 0.9278, 0.9245, 0.7815], ["O", 0.0409, 0.2902, 0.7455], ["O", 0.1966, 0.735, 0.6242], ["O", 0.2417, 0.1964, 0.7004], ["O", 0.4406, 0.9717, 0.9178], ["O", 0.7993, 0.6438, 0.6737], ["Sc", 0.3396, 0.1253, 0.8178], ["Sc", 0.893, 0.2371, 0.849], ["O", 0.0399, 0.8641, 0.6624], ["O", 0.5144, 0.1229, 0.868], ["Si", 0.1187, 0.3059, 0.7907], ["Si", 0.1075, 0.8417, 0.617], ["O", 0.4262, 0.3331, 0.7202], ["O", 0.2974, 0.1389, 0.8895], ["Si", 0.295, 0.0366, 0.5937], ["O", 0.0415, 0.3102, 0.8334], ["O", 0.1432, 0.5053, 0.7063], ["Sc", 0.1052, 0.1085, 0.739], ["O", 0.188, 0.1778, 0.7914], ["Sc", 0.6671, 0.4442, 0.5884], ["O", 0.4962, 0.4901, 0.7899], ["O", 0.7719, 0.8194, 0.493], ["O", 0.993, 0.9791, 0.5019], ["Sc", 0.2348, 0.6285, 0.8915], ["Si", 0.8373, 0.0208, 0.903], ["O", 0.1456, 0.9591, 0.8608], ["O", 0.9336, 0.2787, 0.9534], ["Sc", 0.9111, 0.8577, 0.5315], ["O", 0.5488, 0.376, 0.5462], ["O", 0.6432, 0.481, 0.6695], ["Sc", 0.0481, 0.1417, 0.5961], ["Sc", 0.5506, 0.1511, 0.606], ["O", 0.7737, 0.7124, 0.7814], ["Si", 0.8364, 0.5873, 0.7824], ["O", 0.792, 0.8319, 0.6294], ["O", 0.4077, 0.141, 0.7598], ["Sc", 0.4497, 0.8472, 0.8495], ["Si", 0.0966, 0.8344, 0.8425], ["O", 0.8172, 0.4744, 0.9678], ["O", 0.5754, 0.1025, 0.5506], ["O", 0.1548, 0.1389, 0.4725], ["Si", 0.4282, 0.1148, 0.9087], ["O", 0.6051, 0.9293, 0.8362], ["O", 0.6581, 0.6462, 0.9944], ["O", 0.9945, 0.0487, 0.7795], ["O", 0.6255, 0.6246, 0.4713], ["O", 0.6761, 0.2739, 0.6281], ["O", 0.9549, 0.1012, 0.8934], ["Sc", 0.5637, 0.3284, 0.6776], ["O", 0.7841, 0.5046, 0.7419], ["O", 0.4185, 0.4968, 0.4929], ["Si", 0.7181, 0.7108, 0.6372], ["O", 0.9767, 0.5793, 0.7798], ["Si", 0.0804, 0.8416, 0.7106], ["Si", 0.5126, 0.5422, 0.9142], ["Sc", 0.132, 0.3452, 0.6845], ["Sc", 0.6575, 0.8359, 0.7769], ["Sc", 0.5232, 0.3004, 0.7764], ["O", 0.1752, 0.7798, 0.8042], ["O", 0.3182, 0.3825, 0.5584], ["O", 0.6957, 0.2774, 0.9504], ["Sc", 0.1339, 0.0724, 0.9051], ["O", 0.7869, 0.5077, 0.8228], ["O", 0.8873, 0.0645, 0.6208], ["O", 0.5083, 0.8636, 0.5273], ["O", 0.8484, 0.6165, 0.8947], ["O", 0.2911, 0.7908, 0.5015], ["O", 0.4115, 0.0174, 0.621], ["O", 0.6379, 0.0909, 0.4654], ["Sc", 0.8504, 0.3205, 0.7422], ["O", 0.206, 0.5626, 0.8373], ["O", 0.5915, 0.7629, 0.6591], ["O", 0.5002, 0.4391, 0.95], ["O", 0.6913, 0.6218, 0.5992], ["O", 0.384, 0.8257, 0.9811], ["O", 0.2255, 0.9589, 0.9485], ["O", 0.485, 0.1391, 0.684], ["Sc", 0.7193, 0.1005, 0.7478], ["Sc", 0.845, 0.231, 0.6496], ["O", 0.4021, 0.2913, 0.8244], ["Sc", 0.9334, 0.7452, 0.9185], ["O", 0.1136, 0.6344, 0.4751], ["O", 0.7489, 0.0921, 0.8689], ["O", 0.7896, 0.9584, 0.7825], ["Si", 0.6267, 0.0691, 0.8423], ["O", 0.3953, 0.9792, 0.4695], ["O", 0.7781, 0.0364, 0.95], ["Si", 0.38, 0.1969, 0.7137], ["O", 0.1687, 0.9789, 0.6102], ["O", 0.3094, 0.9876, 0.546], ["O", 0.9654, 0.8509, 0.8231], ["O", 0.658, 0.2829, 0.732], ["O", 0.0705, 0.664, 0.9788], ["Si", 0.3428, 0.8779, 0.9367], ["O", 0.9827, 0.2444, 0.5534], ["O", 0.6226, 0.9574, 0.7287], ["O", 0.6163, 0.145, 0.7997], ["O", 0.2191, 0.5195, 0.9408], ["O", 0.3792, 0.27, 0.4904], ["O", 0.8574, 0.8842, 0.8962], ["O", 0.1102, 0.1288, 0.9753], ["O", 0.4014, 0.6136, 0.6712], ["O", 0.2497, 0.1803, 0.595], ["O", 0.1725, 0.9461, 0.7273], ["O", 0.439, 0.296, 0.6242], ["Si", 0.7823, 0.9676, 0.6132], ["O", 0.0846, 0.7459, 0.8842], ["Si", 0.4224, 0.3786, 0.5226], ["Si", 0.4794, 0.6257, 0.7754], ["O", 0.5038, 0.6708, 0.937], ["O", 0.468, 0.196, 0.9473], ["O", 0.1641, 0.7274, 0.7183], ["Sc", 0.344, 0.4552, 0.8262], ["Sc", 0.6417, 0.9725, 0.5218], ["Si", 0.7716, 0.5155, 0.8737], ["Si", 0.3787, 0.9008, 0.5129], ["Si", 0.7715, 0.5111, 0.6891], ["Sc", 0.5259, 0.9617, 0.6759], ["O", 0.2313, 0.4014, 0.6351], ["O", 0.9621, 0.8488, 0.7389], ["O", 0.4045, 0.5399, 0.8804], ["O", 0.0169, 0.8263, 0.5787], ["Si", 0.3101, 0.3187, 0.6042], ["O", 0.8178, 0.4049, 0.5652], ["O", 0.4171, 0.8328, 0.7045], ["Si", 0.8956, 0.3374, 0.5298], ["Si", 0.815, 0.3515, 0.9429], ["O", 0.9678, 0.4349, 0.5007]]}, "definitions": "The barrier for holes is the channel's valence edge less the insulator's, and that for electrons is the insulator's conduction edge less the channel's. By our own rule, the glass's valence edge passes over one filled level for every 20 anions, which in oxides usually puts it 0.2 to 0.7 eV under the highest, and with nitrogen can put it further. Its conduction edge passes over up to as many empty levels that are spread over fewer than ten atoms.", "run_times": ["r²SCAN and HSE06 on the channel's crystal in our DFT code (8 atoms): 44 s on 16 vCPUs (Intel Xeon).", "melt, quench and vibrations of the glass with PET-MAD, 6 runs (110 atoms): 1,724 to 2,504 s each on 4 vCPUs (AMD EPYC).", "r²SCAN relaxation of the glass in our DFT code, 6 runs (110 atoms): 144 to 370 s each on 16 vCPUs (AMD EPYC, Intel Xeon).", "levels of the glass in our DFT code, once with HSE06 and twice with dielectric-dependent PBE0, 6 runs (110 atoms): 204 to 1,012 s each on 16 vCPUs (AMD EPYC).", "melt and quench of the insulator on the channel with PET-MAD, 10 runs (236 atoms): 1,069 to 1,780 s each on 16 vCPUs (AMD EPYC).", "r²SCAN relaxation of the stack in our DFT code, 10 runs (236 atoms): 254 to 833 s each on 16 vCPUs (AMD EPYC, Intel Xeon)."]}